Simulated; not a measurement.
{"formula": "C6H12N6O9Pb", "space_group": "P-1", "property": "electric field gradients and quadrupole couplings", "method": {"name": "r²SCAN+rVV10", "program": "dft", "known_error": "In our tests on 74 crystals, 83 quadrupole couplings of various elements lay typically 10% from the measured ones, and within 25% four times in five, though small ones can be far off."}, "notes": ["The gradients are for atoms at rest. Vzz is the tensor's principal value of largest size. A coupling is the size of eQVzz/h, for the isotope's tabulated quadrupole moment Q (Stone, IAEA, INDC(NDS)-0833, 2021). A site's number counts its element's sites in the structure's order.", "Spin–orbit coupling is left out, which can move the gradients at and beside Pb. In our tests it moved some heavy elements' by next to nothing, and Bi's in Bi₂Se₃ by over half.", "We haven't compared a gradient at Pb with measurement, so the known error doesn't cover it.", "Our tests had no ²H, and no ¹⁴N in a molecule. Where water or a CH₃, NH₃ or NH₄ group turns, a measured coupling is an average, and can be far smaller.", "The remaining notes are on the crystal's structure and ground state.", "The gap in r²SCAN+rVV10 is typically 20 to 30% too narrow, by our tests."], "caution": "Some of these results are doubtful; see the notes after them.", "values": {"sites": {"Pb": {"Vzz_1e21_V_per_m2": -17.2, "asymmetry": 0.44}, "C1": {"Vzz_1e21_V_per_m2": 3.86, "asymmetry": 0.36}, "C2": {"Vzz_1e21_V_per_m2": 2.4, "asymmetry": 0.55}, "C3": {"Vzz_1e21_V_per_m2": 3.91, "asymmetry": 0.35}, "C4": {"Vzz_1e21_V_per_m2": 2.41, "asymmetry": 0.46}, "C5": {"Vzz_1e21_V_per_m2": 3.89, "asymmetry": 0.3}, "C6": {"Vzz_1e21_V_per_m2": 2.51, "asymmetry": 0.55}, "O1": {"Vzz_1e21_V_per_m2": -11.9, "asymmetry": 0.66, "isotope": "17O", "quadrupole_coupling_size_MHz": 7.37, "highest_NQR_line_MHz": 2.06}, "O2": {"Vzz_1e21_V_per_m2": -12.2, "asymmetry": 0.66, "isotope": "17O", "quadrupole_coupling_size_MHz": 7.58, "highest_NQR_line_MHz": 2.12}, "O3": {"Vzz_1e21_V_per_m2": -12.6, "asymmetry": 0.61, "isotope": "17O", "quadrupole_coupling_size_MHz": 7.78, "highest_NQR_line_MHz": 2.19}, "O4": {"Vzz_1e21_V_per_m2": 21.8, "asymmetry": 0.65, "isotope": "17O", "quadrupole_coupling_size_MHz": 13.5, "highest_NQR_line_MHz": 3.78}, "O5": {"Vzz_1e21_V_per_m2": 21.9, "asymmetry": 0.76, "isotope": "17O", "quadrupole_coupling_size_MHz": 13.6, "highest_NQR_line_MHz": 3.73}, "O6": {"Vzz_1e21_V_per_m2": 21.0, "asymmetry": 0.87, "isotope": "17O", "quadrupole_coupling_size_MHz": 13.0, "highest_NQR_line_MHz": 3.51}, "O7": {"Vzz_1e21_V_per_m2": 21.4, "asymmetry": 0.88, "isotope": "17O", "quadrupole_coupling_size_MHz": 13.2, "highest_NQR_line_MHz": 3.57}, "O8": {"Vzz_1e21_V_per_m2": 20.9, "asymmetry": 0.9, "isotope": "17O", "quadrupole_coupling_size_MHz": 13.0, "highest_NQR_line_MHz": 3.48}, "O9": {"Vzz_1e21_V_per_m2": 21.0, "asymmetry": 0.88, "isotope": "17O", "quadrupole_coupling_size_MHz": 13.0, "highest_NQR_line_MHz": 3.51}, "N1": {"Vzz_1e21_V_per_m2": -5.37, "asymmetry": 0.41, "Vzz_axis": "at 88° to the line to its nearest atom, an H", "isotope": "14N", "quadrupole_coupling_size_MHz": 2.65, "highest_NQR_line_MHz": 2.26}, "N2": {"Vzz_1e21_V_per_m2": -10.2, "asymmetry": 0.02, "Vzz_axis": "at 72° to its shortest bond (to C)", "isotope": "14N", "quadrupole_coupling_size_MHz": 5.03, "highest_NQR_line_MHz": 3.79}, "N3": {"Vzz_1e21_V_per_m2": -6.18, "asymmetry": 0.3, "Vzz_axis": "at 88° to the line to its nearest atom, an H", "isotope": "14N", "quadrupole_coupling_size_MHz": 3.05, "highest_NQR_line_MHz": 2.52}, "N4": {"Vzz_1e21_V_per_m2": -0.3, "asymmetry": 0.92, "Vzz_axis": "at 86° to its shortest bond (to O)", "isotope": "14N", "quadrupole_coupling_size_MHz": 0.147, "highest_NQR_line_MHz": 0.144}, "N5": {"Vzz_1e21_V_per_m2": 0.51, "asymmetry": 0.7, "Vzz_axis": "towards a neighbouring O", "isotope": "14N", "quadrupole_coupling_size_MHz": 0.252, "highest_NQR_line_MHz": 0.233}, "N6": {"Vzz_1e21_V_per_m2": -5.38, "asymmetry": 0.4, "Vzz_axis": "at 82° to the line to its nearest atom, an H", "isotope": "14N", "quadrupole_coupling_size_MHz": 2.66, "highest_NQR_line_MHz": 2.26}, "H1": {"Vzz_1e21_V_per_m2": 2.99, "asymmetry": 0.17, "isotope": "2H", "quadrupole_coupling_size_MHz": 0.207, "highest_NQR_line_MHz": 0.164}, "H2": {"Vzz_1e21_V_per_m2": 2.65, "asymmetry": 0.1, "isotope": "2H", "quadrupole_coupling_size_MHz": 0.183, "highest_NQR_line_MHz": 0.142}, "H3": {"Vzz_1e21_V_per_m2": 2.67, "asymmetry": 0.07, "isotope": "2H", "quadrupole_coupling_size_MHz": 0.185, "highest_NQR_line_MHz": 0.142}, "H4": {"Vzz_1e21_V_per_m2": 3.42, "asymmetry": 0.14, "isotope": "2H", "quadrupole_coupling_size_MHz": 0.236, "highest_NQR_line_MHz": 0.186}, "H5": {"Vzz_1e21_V_per_m2": 3.45, "asymmetry": 0.17, "isotope": "2H", "quadrupole_coupling_size_MHz": 0.238, "highest_NQR_line_MHz": 0.189}, "H6": {"Vzz_1e21_V_per_m2": 2.55, "asymmetry": 0.05, "isotope": "2H", "quadrupole_coupling_size_MHz": 0.176, "highest_NQR_line_MHz": 0.135}, "H7": {"Vzz_1e21_V_per_m2": 3.07, "asymmetry": 0.2, "isotope": "2H", "quadrupole_coupling_size_MHz": 0.212, "highest_NQR_line_MHz": 0.169}, "H8": {"Vzz_1e21_V_per_m2": 2.5, "asymmetry": 0.07, "isotope": "2H", "quadrupole_coupling_size_MHz": 0.173, "highest_NQR_line_MHz": 0.133}, "H9": {"Vzz_1e21_V_per_m2": 2.62, "asymmetry": 0.07, "isotope": "2H", "quadrupole_coupling_size_MHz": 0.181, "highest_NQR_line_MHz": 0.139}, "H10": {"Vzz_1e21_V_per_m2": 3.08, "asymmetry": 0.14, "isotope": "2H", "quadrupole_coupling_size_MHz": 0.213, "highest_NQR_line_MHz": 0.167}, "H11": {"Vzz_1e21_V_per_m2": 2.61, "asymmetry": 0.07, "isotope": "2H", "quadrupole_coupling_size_MHz": 0.181, "highest_NQR_line_MHz": 0.138}, "H12": {"Vzz_1e21_V_per_m2": 3.22, "asymmetry": 0.17, "isotope": "2H", "quadrupole_coupling_size_MHz": 0.222, "highest_NQR_line_MHz": 0.176}}}, "structure": {"cell": {"a": 7.358, "b": 9.055, "c": 11.409, "alpha": 69.41, "beta": 78.7, "gamma": 67.34}, "sites": [["Pb", "2i", 0.164, 0.4536, 0.1632], ["C", "2i", 0.0566, 0.6966, 0.354], ["C", "2i", 0.148, 0.3045, 0.6492], ["C", "2i", 0.1567, 0.1859, 0.9968], ["C", "2i", 0.1966, 0.1608, 0.8685], ["C", "2i", 0.2615, 0.572, 0.6887], ["C", "2i", 0.3262, 0.385, 0.7575], ["O", "2i", 0.0867, 0.6645, 0.7001], ["O", "2i", 0.0886, 0.3305, 0.0069], ["O", "2i", 0.204, 0.586, 0.3242], ["O", "2i", 0.2486, 0.739, 0.0538], ["O", "2i", 0.2914, 0.9866, 0.5214], ["O", "2i", 0.3043, 0.2175, 0.3815], ["O", "2i", 0.3536, -0.0019, 0.3252], ["O", "2i", 0.3648, 0.6115, 0.9111], ["O", "2i", 0.4985, 0.7789, 0.9278], ["N", "2i", 0.0671, 0.817, 0.3894], ["N", "2i", 0.166, 0.3215, 0.7692], ["N", "2i", 0.1984, 0.048, 0.0939], ["N", "2i", 0.3168, 0.0686, 0.4079], ["N", "2i", 0.3717, 0.7096, 0.9622], ["N", "2i", 0.4004, 0.6286, 0.6175], ["H", "2i", 0.0593, 0.1004, 0.5825], ["H", "2i", 0.0937, 0.1042, 0.861], ["H", "2i", 0.1621, 0.4153, 0.5736], ["H", "2i", 0.1994, 0.8243, 0.3943], ["H", "2i", 0.1927, 0.0573, 0.1806], ["H", "2i", 0.2642, 0.1939, 0.6305], ["H", "2i", 0.2516, 0.9321, 0.0814], ["H", "2i", 0.3461, 0.0706, 0.8604], ["H", "2i", 0.3608, 0.3688, 0.8511], ["H", "2i", 0.3715, 0.7551, 0.5823], ["H", "2i", 0.4607, 0.3161, 0.7107], ["H", "2i", 0.4565, 0.4494, 0.377]], "relaxed_in": "r²SCAN+rVV10", "starting_structure": "a measured one from the Crystallography Open Database"}, "ground_state": {"method": "r²SCAN+rVV10", "program": "dft", "energy_above_hull_meV_per_atom": 342, "magnetic_order": "none"}, "notes_on_the_results": {"notes": ["By Löwdin's projections, N2's p orbital along the axis of Vzz holds 1.61 electrons, and the two across it 1.14 each on average; N3's p orbital along the axis of Vzz holds 1.61 electrons, and the two across it 1.30 each on average; N6's p orbital along the axis of Vzz holds 1.60 electrons, and the two across it 1.30 each on average. These counts move charge from anions to cations, so they compare only between sites with like neighbours, and to about 0.03 electron. In our tests such counts followed large changes of a gradient, but not always those of about 10%.", "Where the asymmetry is near 1, Vzz's sign and axis say little."]}, "run_times": {"this_property": ["r²SCAN+rVV10 single point with electric field gradients (68 atoms, 60 k-points): 17 s on 16 vCPUs (AMD EPYC).", "r²SCAN+rVV10 single point (68 atoms, 60 k-points): 61 s on 16 vCPUs (Intel Xeon).", "Together these used 21 vCPU-minutes."]}}